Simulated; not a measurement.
{"film": "amorphous SiBCN with 8% H", "guest": "Y", "charge": "+1", "method": "Plane-wave PAW DFT in our DFT code, at Γ, in fixed periodic cells with one added atom of the guest. Many starts were proposed by a learned potential, and r²SCAN found every structure here, with a cutoff of 330 eV, coarse grids and a held total spin. Energies are single points at those structures, with a free spin and the program's search for lower electronic states, in r²SCAN, r²SCAN+rVV10 and PBEsol at 570 eV, and in HSE06 and DD-PBE0 at 510 eV. (The cutoffs are smooth, and the program's warnings quote their upper ends, 10% higher.) Another method may prefer another site, spin or path than r²SCAN's. DD-PBE0 is PBE0 with 1/ε∞ of exact exchange, here 0.27. A full shell with a wide gap was tested for a magnetic state only in r²SCAN. There is no spin–orbit coupling, and no thermal or zero-point term. A cell's highest filled and lowest empty Kohn–Sham levels are given where they lie at the guest, shifted for its images, which can put them outside the gap.", "cells": "The film is modelled by 5 periodic cells, with no surface, which were chosen from 12 for a low energy and a wide gap. Each was built from chosen groups, with no dangling bond, by Wooten, Winer and Weaire's bond switching on our own rough springs, at a chosen 2.3 g/cm³, so its chemistry is assumed, and a deposited film has more defects. The learned potential PET-MAD-S 1.6 then relaxed each, with or without a brief anneal, and kept whichever of 20 or more local disturbances lowered it, and r²SCAN+rVV10 relaxed it to zero stress. This record uses 3 of them. Once relaxed, the first has a threefold Si, a twofold B and two threefold C, and the second a twofold N.", "check_against_measurements": "This film and charge haven't been checked. In the method's main check, which it missed, singly charged ions' barriers in SiO₂ and As₂Se₃ were about a quarter too low. Six looser comparisons were from 56% too low to 31% too high, and four disputed or doubtful measurements were missed by factors of 2 to 9.", "known_errors": "Cells' barriers scatter by a median 21% of their mean. A missed chain leaves a barrier too high, and a missed site too low. Searched twice as hard from another seed, 11 barriers under 2.8 eV moved by a mean of 7% (37% at worst). Higher ones are usually too high: 11 moved by a mean of 12% (39% at worst), mostly downwards. The RPA, at r²SCAN's structures, differed from 113 full shells' barriers by a mean of 4%, and VASP's r²SCAN from 14 barriers by 1%. In cells four times as large, 9 barriers at charge +1 moved by a mean of 1.4%, and 3 other saddles weren't found again. Real films have rarer and deeper traps, and other defects, than a few small cells do.", "film_alone": {"atoms_in_a_cell": {"Si": 28, "B": 24, "N": 54, "C": 8, "H": 10}, "density_g_per_cm3": 2.4, "r²SCAN_permittivity_at_Γ_as_a_median_of_three_cells": {"static": 6.78, "optical": 3.76}, "gap_at_Γ_eV": {"r²SCAN": 2.57, "r²SCAN+rVV10": 2.55, "PBEsol": 2.1, "HSE06": 3.32, "DD-PBE0": 4.23}, "flaws_summed_over_these_cells": {"Si with 3 bonds": 1, "Si with 5 bonds": 1, "B with 2 bonds": 1, "N with 4 bonds": 4, "C with 3 bonds": 2, "N with 2 bonds": 1, "B with 4 bonds": 2}}, "definitions": "A cell's barrier is the highest top on the lowest chain of hops found that takes the guest from its lowest site to a site at least 10 Å away, and counts from the lowest site. The search, in r²SCAN, pulled the guest from the low sites in many directions, ran elastic bands between some of them, converged the saddles that mattered, and relaxed to both sides of each. The other methods were run only at the first site and r²SCAN's one or two highest tops, so they can miss their own highest. It's that atom's own barrier, with no field and no other defect. The charge is the whole cell's, and the barrier has no correction for its images. The film's strain energy is that of its atoms as they stand, with the guest taken away, over the untouched film. Its lasting change compares the last site with the first, each emptied and relaxed. Two of the film's atoms count as bonded up to 0.33 Å over their covalent radii's sum, unless both are Si, Ge, B or P and they share two or more N, O or C neighbours. A bond is listed as broken or made only if their distance also changes by over 0.5 Å, and a metal's contacts with metals, Si or Ge aren't listed.", "this_charge's_mean_energy_over_the_stablest_at_mid-gap_eV": {"r²SCAN": 0.0, "HSE06": 0.0}, "methods_spread_percent_of_r²SCAN's": 9, "methods_agree_on_the_cells'_order": true, "rates": {"about": "log₁₀ of the rate a second of such a move, from each method's mean barrier, with an assumed prefactor of 10¹³ a second, no field, and the film and the charge unchanged. An error of 0.2 eV is 1.5 powers of ten at 400 °C.", "100 °C": {"r²SCAN": -41.4, "r²SCAN+rVV10": -41.4, "PBEsol": -38.6, "HSE06": -43.1, "DD-PBE0": -43.7, "r²SCAN's_slowest_and_fastest_cells": [-46.5, -36.5]}, "400 °C": {"r²SCAN": -17.2, "r²SCAN+rVV10": -17.2, "PBEsol": -15.6, "HSE06": -18.1, "DD-PBE0": -18.4, "r²SCAN's_slowest_and_fastest_cells": [-20.0, -14.5]}}, "by_cell": {"cell 1": {"search": "11 paths that a learned potential proposed, 656 pulls (225 of them drawing together atoms of the film that had lost a bond) and 17 bands met 239 sites and 59 converged saddles, in 30,396 force calls, of which the last 7,402 gained little or nothing.", "r²SCAN": {"lowest_site": {"film's_bonds_changed": {"broken": {"Si–N": 4, "Si–C": 1, "B–C": 1}, "made": {"Si–C": 1, "Si–Si": 1, "Si–N": 2, "B–N": 1}}, "neighbours_Å": "N 2.17, N 2.26, N 2.45, N 2.46, N 2.67, N 2.81, Si 2.92", "guest's_Bader_charge_e": 2.09, "cell's_moment_μB": 0, "film's_strain_energy_eV": 4.75, "atoms_within_3.6_Å_of_the_guest_xyz": "N 1.10 -1.25 1.39; N 0.37 1.33 -1.79; N 1.17 1.84 1.12; N -1.69 1.67 0.63; N 2.35 -0.37 -1.22; H 1.32 1.33 1.99; B 0.19 -2.28 1.57; N -0.48 -2.74 0.32; H 1.99 -1.16 -1.75; Si -1.96 -1.08 -1.87; Si -0.59 0.52 -2.82; Si -0.38 2.75 1.26; Si 2.06 1.14 -2.08; C -3.23 -0.88 -0.68; H -0.26 -0.21 3.52; Si 2.65 -1.35 2.00"}, "highest_top": {"distance_from_the_lowest_site_Å": 5.1, "film's_bonds_changed_since_then": {"broken": {"B–N": 1}, "made": {"Si–N": 1, "B–N": 1, "B–C": 1}}, "neighbours_Å": "N 2.25, N 2.32, N 2.45, N 2.99, N 3.16", "guest's_Bader_charge_e": 2.19, "cell's_moment_μB": 0, "lowest_empty_level": {"over_the_film's_valence_edge_eV": 0.81, "share_on_the_guest": 0.53}, "film's_strain_energy_eV": 4.85, "atoms_within_3.6_Å_of_the_guest_xyz": "N 1.63 0.85 1.29; N -2.11 -0.50 0.83; N -1.02 -1.89 -1.19; B -1.58 -0.98 -2.18; Si -1.95 -2.24 0.27; N 2.67 -0.63 -1.19; Si 2.96 0.65 -0.01; B -3.04 0.12 -0.18; H 2.26 -0.33 -2.07; N -0.57 2.79 1.37; C -2.76 -0.11 -1.71; N -0.76 -2.98 1.21; Si 1.08 2.53 1.89; B -2.45 -0.41 2.27; H -1.17 2.48 2.18; H 0.19 3.36 -1.20"}, "hops": [{"top_eV": 3.44, "neighbours_at_the_top_Å": "N 2.17, N 2.23, N 2.34, N 2.70, C 2.83, N 3.04, N 3.19", "next_site_eV": 2.33, "neighbours_there_Å": "N 2.27, N 2.33, N 2.45, N 2.46, N 2.53, N 2.54, C 2.80", "guest_moves_Å": 3.5, "film's_largest_move_Å": 1.6, "lesser_sites_passed": 4}, {"top_eV": 3.56, "neighbours_at_the_top_Å": "N 2.26, N 2.32, N 2.37, N 2.38, N 2.65", "next_site_eV": 2.56, "neighbours_there_Å": "N 2.32, N 2.33, N 2.35, N 2.41, N 2.47", "guest_moves_Å": 1.6, "film's_largest_move_Å": 2.2}, {"neighbours_at_the_top_Å": "N 2.25, N 2.32, N 2.45, N 2.99, N 3.16", "next_site_eV": 2.69, "neighbours_there_Å": "N 2.29, N 2.34, N 2.44, N 2.80, N 2.86, B 3.26", "guest_moves_Å": 3.4, "film's_largest_move_Å": 1.3, "lesser_sites_passed": 1}, {"top_eV": 3.46, "neighbours_at_the_top_Å": "N 2.20, N 2.44, C 2.59", "next_site_eV": 2.19, "neighbours_there_Å": "N 2.40, N 2.50, N 2.62, C 2.67, N 2.83, N 2.83", "guest_moves_Å": 3.2, "film's_largest_move_Å": 0.9}, {"top_eV": 2.79, "top_is": "the highest point of a pull or a band, as no saddle converged", "neighbours_at_the_top_Å": "N 2.25, N 2.27, N 2.33, N 2.42, N 3.10", "next_site_eV": 0.97, "neighbours_there_Å": "N 2.18, N 2.27, N 2.57, C 2.63", "guest_moves_Å": 2.0, "film's_largest_move_Å": 2.0}, {"top_eV": 3.02, "neighbours_at_the_top_Å": "N 2.18, N 2.44, B 2.58, N 2.66, N 2.67, N 2.87", "next_site_eV": 2.25, "neighbours_there_Å": "N 2.34, N 2.35, N 2.56, N 2.59, B 2.66, N 2.80", "guest_moves_Å": 2.7, "film's_largest_move_Å": 1.8, "lesser_sites_passed": 6}], "film's_bonds_changed_at_the_end": {"broken": {"Si–Si": 1, "Si–N": 2}, "made": {"Si–N": 3, "Si–C": 2, "B–B": 1}}, "lasting_change_in_the_film_eV": -1.06}}, "cell 2": {"search": "10 paths that a learned potential proposed, 273 pulls (98 of them drawing together atoms of the film that had lost a bond) and 5 bands met 118 sites and 41 converged saddles, in 12,991 force calls, of which the last 7,573 gained little or nothing.", "r²SCAN": {"lowest_site": {"film's_bonds_changed": {"broken": {"Si–N": 2, "B–C": 1, "B–N": 2}, "made": {"Si–N": 2, "B–N": 4}}, "neighbours_Å": "N 2.25, N 2.41, N 2.42, N 2.45, N 2.51, N 2.80", "guest's_Bader_charge_e": 2.15, "cell's_moment_μB": 0, "film's_strain_energy_eV": 1.83, "atoms_within_3.6_Å_of_the_guest_xyz": "N -0.05 -2.02 0.99; N -2.03 1.18 0.57; N 1.01 1.50 1.61; N 2.19 0.99 -0.47; N -0.15 -0.01 -2.50; H -1.90 1.83 -0.22; N 0.92 -2.17 -1.52; B 2.30 1.34 0.93; B 0.39 -1.81 2.33; H -0.91 0.53 -2.91; B 2.22 -1.52 -1.63; B 0.41 2.87 1.26; H -1.93 -2.41 0.86; N -0.03 -0.66 3.15; Si -0.41 -1.79 -2.66; Si 0.83 -3.13 -0.01; B -1.96 2.02 1.82; Si 1.01 0.77 3.21; B 3.35 0.07 -1.08; N 0.97 3.43 -0.13; N 3.23 -1.36 -0.66"}, "highest_top": {"distance_from_the_lowest_site_Å": 4.3, "film's_bonds_changed_since_then": {"broken": {"Si–N": 2, "B–N": 1, "N–H": 1}, "made": {"Si–N": 1, "N–H": 1}}, "neighbours_Å": "N 2.18, N 2.38, N 2.42, B 2.56", "guest's_Bader_charge_e": 2.12, "cell's_moment_μB": 0, "lowest_empty_level": {"over_the_film's_valence_edge_eV": 1.0, "share_on_the_guest": 0.52}, "film's_strain_energy_eV": 3.07, "atoms_within_3.6_Å_of_the_guest_xyz": "N -1.81 -1.06 0.57; N 1.83 -0.37 1.46; N 0.69 -2.25 0.57; B 0.94 -1.52 1.83; H 1.50 -2.49 0.00; Si -1.63 -0.97 2.34; H -0.42 0.77 -2.97; B 2.05 0.98 2.17; N -0.09 -1.64 2.81; N 1.02 1.79 2.56; B 3.17 -0.74 0.85; Si -0.69 -3.30 0.36; C -1.44 0.67 3.10; N -0.23 -0.04 -3.56"}, "hops": [{"top_eV": 2.99, "neighbours_at_the_top_Å": "H 2.14, N 2.26, N 2.31, N 2.46, N 2.50, N 2.83", "next_site_eV": 1.49, "neighbours_there_Å": "N 2.31, N 2.37, N 2.41, N 2.50, N 2.52, B 2.65, N 3.04", "guest_moves_Å": 1.3, "film's_largest_move_Å": 2.4, "lesser_sites_passed": 1}, {"top_eV": 2.45, "neighbours_at_the_top_Å": "N 2.30, N 2.40, N 2.67, N 2.88, N 3.10, N 3.10", "next_site_eV": 2.04, "neighbours_there_Å": "N 2.33, N 2.37, N 2.40, N 2.53", "guest_moves_Å": 2.0, "film's_largest_move_Å": 0.7, "lesser_sites_passed": 1}, {"top_eV": 4.4, "neighbours_at_the_top_Å": "N 2.18, N 2.38, N 2.42, B 2.56", "next_site_eV": 0.26, "neighbours_there_Å": "N 2.19, N 2.30, N 2.46, N 2.79, B 2.86, N 2.87", "guest_moves_Å": 7.3, "film's_largest_move_Å": 1.3, "lesser_sites_passed": 3}, {"top_eV": 1.79, "neighbours_at_the_top_Å": "N 2.21, N 2.34, N 2.42, N 2.43, N 2.45, B 2.51, N 3.04", "next_site_eV": 0.91, "neighbours_there_Å": "N 2.34, N 2.36, N 2.46, N 2.47, H 2.48, N 2.53, N 2.56, B 2.61, N 2.73, N 2.75", "guest_moves_Å": 3.0, "film's_largest_move_Å": 0.7}], "film's_bonds_changed_at_the_end": {"broken": {"B–N": 1, "N–H": 1}, "made": {"N–H": 1}}, "lasting_change_in_the_film_eV": -0.17}}, "cell 3": {"search": "10 paths that a learned potential proposed, 401 pulls (136 of them drawing together atoms of the film that had lost a bond) and 10 bands met 175 sites and 44 converged saddles, in 15,632 force calls, of which the last 7,351 gained little or nothing.", "r²SCAN": {"lowest_site": {"film's_bonds_changed": {"broken": {"Si–N": 2, "B–C": 1}, "made": {"Si–N": 1, "Si–B": 1, "B–N": 1}}, "neighbours_Å": "N 2.36, N 2.43, N 2.52, N 2.57, C 2.60, N 2.61, N 2.94", "guest's_Bader_charge_e": 2.08, "cell's_moment_μB": 0, "film's_strain_energy_eV": 2.25, "atoms_within_3.6_Å_of_the_guest_xyz": "N 1.31 -1.72 -0.94; N -1.91 1.13 0.99; N -0.78 -2.24 0.84; N -1.54 1.57 -1.32; C 2.27 0.90 0.88; N 0.43 2.57 0.20; B 0.56 -1.63 -2.20; B 1.87 2.13 0.03; Si -0.57 2.37 1.60; N 0.78 -1.12 2.61; Si 1.64 0.41 2.54; B -2.54 1.74 -0.19; Si 0.77 -3.05 0.07; Si -0.85 -1.59 2.60; N 0.24 1.53 2.90; Si -0.58 3.10 -1.15; N -1.63 -0.10 3.05; B -2.44 0.86 2.32; H 1.44 -1.89 2.56; N 1.11 -0.83 -3.21; Si -1.92 0.70 -2.85; B 2.02 0.24 -2.92"}, "highest_top": {"distance_from_the_lowest_site_Å": 3.9, "film's_bonds_changed_since_then": {"broken": {"Si–N": 1, "B–N": 1}, "made": {"Si–N": 1, "B–N": 1}}, "neighbours_Å": "N 2.02, N 2.13, N 2.36, N 2.46, N 3.12", "guest's_Bader_charge_e": 2.09, "cell's_moment_μB": 0, "film's_strain_energy_eV": 5.92, "atoms_within_3.6_Å_of_the_guest_xyz": "N -1.63 -0.05 1.19; N 0.54 1.89 0.82; N 0.17 -1.61 -1.72; N 2.41 -0.47 0.03; Si 1.90 -1.07 -1.70; H -1.83 -0.21 2.17; H -0.81 1.58 2.36; B 2.80 0.94 0.19; H 0.07 -2.59 -1.45; N 1.68 0.45 -2.46; Si -3.01 0.19 0.22; N -2.70 -0.44 -1.50; Si -1.36 -1.06 -2.62; Si -0.23 3.19 0.00; Si 1.87 2.14 -1.94; C 0.26 3.02 -1.68"}, "hops": [{"top_eV": 4.03, "neighbours_at_the_top_Å": "N 2.02, N 2.13, N 2.36, N 2.46, N 3.12", "next_site_eV": 3.24, "neighbours_there_Å": "N 2.04, N 2.25, N 2.37, N 2.60", "guest_moves_Å": 5.1, "film's_largest_move_Å": 2.3, "lesser_sites_passed": 1}, {"top_eV": 3.52, "top_is": "the highest point of a pull or a band, as no saddle converged", "neighbours_at_the_top_Å": "N 2.07, N 2.16, H 2.39, N 2.47", "next_site_eV": 1.09, "neighbours_there_Å": "N 2.19, N 2.43, N 2.46, N 2.58, N 2.75, N 2.91", "guest_moves_Å": 1.9, "film's_largest_move_Å": 2.3}, {"top_eV": 3.91, "neighbours_at_the_top_Å": "N 2.34, N 2.41, B 2.48, N 2.50, N 2.60", "next_site_eV": 2.41, "neighbours_there_Å": "N 2.36, N 2.44, N 2.46, N 2.54, N 2.56, Si 2.79", "guest_moves_Å": 3.4, "film's_largest_move_Å": 2.5, "lesser_sites_passed": 1}, {"top_eV": 3.91, "neighbours_at_the_top_Å": "N 2.30, B 2.43, H 2.47, C 2.48, N 2.56, N 2.64, N 2.72", "next_site_eV": 2.53, "neighbours_there_Å": "N 2.28, N 2.42, B 2.42, N 2.60, N 2.65, N 2.71", "guest_moves_Å": 2.9, "film's_largest_move_Å": 1.7, "lesser_sites_passed": 1}], "film's_bonds_changed_at_the_end": {"broken": {"B–N": 1}, "made": {"Si–N": 1}}, "lasting_change_in_the_film_eV": 0.91}}}, "doubts": ["Some of these results are doubtful; see the notes after them."], "notes_on_the_results": {"doubts": ["At the lowest site in cell 1, the guest binds to or undoes a flaw of the cell's own (Si with 3 bonds), which may hold some of the charge, and may be rarer in a real film.", "At the lowest site in cell 2, the guest binds to or undoes a flaw of the cell's own (N with 2 bonds), which may hold some of the charge, and may be rarer in a real film.", "At the lowest site in cell 3, the guest binds to or undoes a flaw of the cell's own (N with 4 bonds), which may hold some of the charge, and may be rarer in a real film.", "In cell 3 the guest leaves the film damaged, so a lower way probably exists, which may be a collective one."]}, "run_times": ["further relaxations at one charge, in r²SCAN at the searches' cutoff, in our DFT code, 3 runs (125 atoms): 1,252 to 3,083 s each on 8 vCPUs (Intel Xeon).", "a stretch of the search for hops, in r²SCAN at the searches' cutoff, in our DFT code, 9 runs (125 atoms): 5 to 8,587 s each on 16 vCPUs (AMD EPYC, AMD EPYC 9755, Intel Xeon, Intel Xeon 6975P-C).", "searches for saddles and their ends with a learned potential, and not DFT, 6 runs (125 atoms): 216 to 981 s each on one shared H100.", "saddles from proposed paths, in r²SCAN at the searches' cutoff, in our DFT code, 3 runs (125 atoms): 5,259 to 13,412 s each on 8 vCPUs (AMD EPYC 9755, Intel Xeon).", "a stretch of the search for hops, in r²SCAN at the searches' cutoff, in our DFT code, 2 runs (125 atoms): 584 to 839 s each on one H100.", "bands that could complete a lower chain, in r²SCAN at the searches' cutoff, in our DFT code, 2 runs (125 atoms): 31 to 32 s each on one H100.", "single points in r²SCAN, with the search for lower states, in our DFT code, 12 runs (124 to 125 atoms): 96 to 1,279 s each on 8 vCPUs (AMD EPYC, AMD EPYC 9755, Intel Xeon).", "single points in r²SCAN, then r²SCAN+rVV10, then PBEsol, with the search for lower states, in our DFT code, 8 runs (125 atoms): 132 to 487 s each on 8 vCPUs (AMD EPYC, AMD EPYC 9755, Intel Xeon).", "single points in HSE06, then DD-PBE0, with the search for lower states, in our DFT code, 8 runs (125 atoms): 27 to 50 s each on one H100.", "relaxations of the film with the guest taken out, in r²SCAN at the searches' cutoff, in our DFT code, 3 runs (124 atoms): 265 to 884 s each on 4 vCPUs (AMD EPYC 9755, Intel Xeon)."]}